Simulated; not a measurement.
{"material": "amorphous Y₀.₉Be₀.₁O₁.₄₅ on GaN", "family": "amorphous insulators on GaN and silicon carbide", "design": {"channel": "GaN", "host": "Y", "guest": "Be", "share": 0.1, "nitrogen": 0}, "what": "one periodic stack of amorphous Y₀.₉Be₀.₁O₁.₄₅ and GaN(0001), with two interfaces", "formula": "Be4Ga120Y38H18N120O70", "method": "Quenched from the melt with the learned potential PET-MAD, and partly relaxed in r²SCAN with the channel's inner planes held. The barriers use this stack's line-up, HSE06 edges for the channel, and dielectric-dependent PBE0 edges for the vibrating glass. The channel is two mirrored halves, whose backs are capped with hydrogen and face each other across a gap.", "check_against_measurements": {"summary": "Barriers for holes were compared with 18 photoemission values from three groups, mostly of simple oxides on GaN. A change of insulator within one group's values was 0.63 eV off, against 1.03 eV for predicting no change, but among the metal oxides alone it was hardly better than predicting no change. Barriers for electrons failed the same check (1.6 eV off, no better than no change), and oxynitrides, the interface's own dipole and the other properties are unchecked.", "properties": {"barrier for holes": {"bar": "missed, with an error in a change of 0.63 eV, where 0.5 was allowed and predicting no change gives 1.03", "least_change_taken_as_resolved": "0.65 eV"}}, "failed": {"barrier for electrons": "an error in a change of 1.63 eV, against a bar of 0.50 and 1.60 for predicting no change"}}, "known_limit": "Against 12 measured cases on GaN and SiC, ten of this method's conduction edges were within about 0.8 eV, as often high as low. MgO's was about 3 eV too low, and that of an oxide of Al and Ti 1.5 eV too high. So a change in the barrier for electrons between insulators was no better than predicting none.", "caveats": ["By our own rule, a cell is partly crystallised if its cations' strongest Bragg peak is over half a perfect crystal's. Glassy ones have 0.15 to 0.4 of it, and some lie between.", "The hybrid's gaps of these glasses can miss those of real films by about 2 eV either way. Silica's is 9.9 eV against a measured 8.9 (Afanas'ev and Stesmans, 2000), and MgO's barriers on GaN are 2.3 eV for holes and 0.1 for electrons, against a measured 1.2 and 2.8 (Supardan and colleagues, 2019)."], "quench_ps": 13.8, "partly_crystallised": false, "strongest_bragg_peak_of_the_cations": 0.408, "barriers_ev": {"electrons": 1.403, "holes": 1.16}, "r2scan_gap_at_one_k_point_ev": 1.989, "largest_force_left_ev_angstrom": 0.043, "structure_from_learned_potential": {"lattice_angstrom": [[9.567, 5.524, 0.0], [-9.567, 5.524, 0.0], [0.0, 0.0, 45.856]], "sites_fractional": [["Ga", 0.9968, 0.4974, 0.6106], ["Ga", 0.1693, 0.8358, 0.6137], ["Ga", 0.0007, 0.0061, 0.6132], ["Ga", 0.1636, 0.3366, 0.6134], ["Ga", 0.3313, 0.6615, 0.6101], ["Ga", 0.3336, 0.17, 0.6109], ["Ga", 0.5064, 0.4977, 0.6137], ["Ga", 0.6657, 0.8286, 0.6099], ["Ga", 0.5015, 0.0016, 0.61], ["Ga", 0.664, 0.3274, 0.6126], ["Ga", 0.8382, 0.6712, 0.6144], ["Ga", 0.8316, 0.165, 0.6118], ["N", 0.1666, 0.6675, 0.5983], ["N", 0.3329, 0.0002, 0.5981], ["N", 0.1652, 0.1702, 0.5983], ["N", 0.337, 0.4978, 0.5989], ["N", 0.4981, 0.831, 0.5971], ["N", 0.5019, 0.3333, 0.5974], ["N", 0.6703, 0.665, 0.5982], ["N", 0.8319, 0.9977, 0.598], ["N", 0.6673, 0.1653, 0.597], ["N", 0.8302, 0.5004, 0.5989], ["N", 0.0034, 0.8381, 0.5995], ["N", 0.9976, 0.3315, 0.5972], ["Ga", 0.1666, 0.6673, 0.5553], ["Ga", 0.3327, 0.9997, 0.5553], ["Ga", 0.1661, 0.1672, 0.5557], ["Ga", 0.3341, 0.4989, 0.5558], ["Ga", 0.4998, 0.8331, 0.5547], ["Ga", 0.5006, 0.3337, 0.5553], ["Ga", 0.6673, 0.6656, 0.5556], ["Ga", 0.8337, 0.0, 0.5553], ["Ga", 0.6672, 0.1671, 0.5549], ["Ga", 0.8323, 0.5002, 0.5559], ["Ga", 0.0002, 0.8339, 0.5562], ["Ga", 1.0, 0.3329, 0.5551], ["N", 0.0, 0.5, 0.5413], ["N", 0.1667, 0.8333, 0.5413], ["N", 0.0, 0.0, 0.5413], ["N", 0.1667, 0.3333, 0.5413], ["N", 0.3333, 0.6667, 0.5413], ["N", 0.3333, 0.1667, 0.5413], ["N", 0.5, 0.5, 0.5413], ["N", 0.6667, 0.8333, 0.5413], ["N", 0.5, 0.0, 0.5413], ["N", 0.6667, 0.3333, 0.5413], ["N", 0.8333, 0.6667, 0.5413], ["N", 0.8333, 0.1667, 0.5413], ["Ga", 0.0, 0.5, 0.4986], ["Ga", 0.1667, 0.8333, 0.4986], ["Ga", 0.0, 0.0, 0.4986], ["Ga", 0.1667, 0.3333, 0.4986], ["Ga", 0.3333, 0.6667, 0.4986], ["Ga", 0.3333, 0.1667, 0.4986], ["Ga", 0.5, 0.5, 0.4986], ["Ga", 0.6667, 0.8333, 0.4986], ["Ga", 0.5, 0.0, 0.4986], ["Ga", 0.6667, 0.3333, 0.4986], ["Ga", 0.8333, 0.6667, 0.4986], ["Ga", 0.8333, 0.1667, 0.4986], ["N", 0.1667, 0.6667, 0.4846], ["N", 0.3333, 1.0, 0.4846], ["N", 0.1667, 0.1667, 0.4846], ["N", 0.3333, 0.5, 0.4846], ["N", 0.5, 0.8333, 0.4846], ["N", 0.5, 0.3333, 0.4846], ["N", 0.6667, 0.6667, 0.4846], ["N", 0.8333, 1.0, 0.4846], ["N", 0.6667, 0.1667, 0.4846], ["N", 0.8333, 0.5, 0.4846], ["N", 0.0, 0.8333, 0.4846], ["N", 1.0, 0.3333, 0.4846], ["Ga", 0.1667, 0.6667, 0.4419], ["Ga", 0.3333, 1.0, 0.4419], ["Ga", 0.1667, 0.1667, 0.4419], ["Ga", 0.3333, 0.5, 0.4419], ["Ga", 0.5, 0.8333, 0.4419], ["Ga", 0.5, 0.3333, 0.4419], ["Ga", 0.6667, 0.6667, 0.4419], ["Ga", 0.8333, 1.0, 0.4419], ["Ga", 0.6667, 0.1667, 0.4419], ["Ga", 0.8333, 0.5, 0.4419], ["Ga", 0.0, 0.8333, 0.4419], ["Ga", 1.0, 0.3333, 0.4419], ["N", 0.0, 0.5, 0.428], ["N", 0.1667, 0.8333, 0.428], ["N", 0.0, 0.0, 0.428], ["N", 0.1667, 0.3333, 0.428], ["N", 0.3333, 0.6667, 0.428], ["N", 0.3333, 0.1667, 0.428], ["N", 0.5, 0.5, 0.428], ["N", 0.6667, 0.8333, 0.428], ["N", 0.5, 0.0, 0.428], ["N", 0.6667, 0.3333, 0.428], ["N", 0.8333, 0.6667, 0.428], ["N", 0.8333, 0.1667, 0.428], ["Ga", 0.0, 0.5, 0.3853], ["Ga", 0.1667, 0.8333, 0.3853], ["Ga", 0.0, 0.0, 0.3853], ["Ga", 0.1667, 0.3333, 0.3853], ["Ga", 0.3333, 0.6667, 0.3853], ["Ga", 0.3333, 0.1667, 0.3853], ["Ga", 0.5, 0.5, 0.3853], ["Ga", 0.6667, 0.8333, 0.3853], ["Ga", 0.5, 0.0, 0.3853], ["Ga", 0.6667, 0.3333, 0.3853], ["Ga", 0.8333, 0.6667, 0.3853], ["Ga", 0.8333, 0.1667, 0.3853], ["N", 0.1667, 0.6667, 0.3714], ["N", 0.3333, 1.0, 0.3714], ["N", 0.1667, 0.1667, 0.3714], ["N", 0.3333, 0.5, 0.3714], ["N", 0.5, 0.8333, 0.3714], ["N", 0.5, 0.3333, 0.3714], ["N", 0.6667, 0.6667, 0.3714], ["N", 0.8333, 1.0, 0.3714], ["N", 0.6667, 0.1667, 0.3714], ["N", 0.8333, 0.5, 0.3714], ["N", 0.0, 0.8333, 0.3714], ["N", 1.0, 0.3333, 0.3714], ["H", 0.3333, 1.0, 0.3491], ["H", 0.1667, 0.1667, 0.3491], ["H", 0.3333, 0.5, 0.3491], ["H", 0.5, 0.8333, 0.3491], ["H", 0.6667, 0.6667, 0.3491], ["H", 0.6667, 0.1667, 0.3491], ["H", 0.8333, 0.5, 0.3491], ["H", 0.0, 0.8333, 0.3491], ["H", 1.0, 0.3333, 0.3491], ["Ga", 0.9984, 0.5048, 0.9992], ["Ga", 0.1632, 0.8316, 0.0082], ["Ga", 0.0008, 0.0012, 0.9963], ["Ga", 0.1701, 0.3387, 0.9972], ["Ga", 0.3346, 0.6691, 0.9985], ["Ga", 0.3353, 0.1705, 0.008], ["Ga", 0.5012, 0.5028, 0.9976], ["Ga", 0.6654, 0.8379, 0.0001], ["Ga", 0.4976, 0.9974, 0.0017], ["Ga", 0.6708, 0.3286, 0.9983], ["Ga", 0.8288, 0.6652, 0.9986], ["Ga", 0.8421, 0.1694, 0.0023], ["N", 0.1688, 0.6685, 0.0148], ["N", 0.3302, 0.0008, 0.0157], ["N", 0.1659, 0.1685, 0.0126], ["N", 0.335, 0.5015, 0.0128], ["N", 0.497, 0.832, 0.015], ["N", 0.5041, 0.3358, 0.0134], ["N", 0.664, 0.6682, 0.0136], ["N", 0.8393, 0.9996, 0.0145], ["N", 0.6679, 0.1636, 0.0145], ["N", 0.83, 0.5004, 0.0139], ["N", 0.9972, 0.834, 0.0133], ["N", 0.008, 0.3415, 0.0143], ["Ga", 0.1671, 0.6643, 0.0574], ["Ga", 0.3345, 0.0, 0.0589], ["Ga", 0.1636, 0.167, 0.0566], ["Ga", 0.3338, 0.5001, 0.0555], ["Ga", 0.4997, 0.8322, 0.0568], ["Ga", 0.5037, 0.3369, 0.0569], ["Ga", 0.666, 0.6669, 0.0559], ["Ga", 0.8337, 0.9994, 0.0565], ["Ga", 0.6675, 0.1671, 0.0567], ["Ga", 0.8332, 0.5002, 0.056], ["Ga", 0.9967, 0.8333, 0.0568], ["Ga", 0.0018, 0.335, 0.0564], ["N", 0.0, 0.5, 0.0706], ["N", 0.1667, 0.8333, 0.0706], ["N", 0.0, 0.0, 0.0706], ["N", 0.1667, 0.3333, 0.0706], ["N", 0.3333, 0.6667, 0.0706], ["N", 0.3333, 0.1667, 0.0706], ["N", 0.5, 0.5, 0.0706], ["N", 0.6667, 0.8333, 0.0706], ["N", 0.5, 0.0, 0.0706], ["N", 0.6667, 0.3333, 0.0706], ["N", 0.8333, 0.6667, 0.0706], ["N", 0.8333, 0.1667, 0.0706], ["Ga", 0.0, 0.5, 0.1133], ["Ga", 0.1667, 0.8333, 0.1133], ["Ga", 0.0, 0.0, 0.1133], ["Ga", 0.1667, 0.3333, 0.1133], ["Ga", 0.3333, 0.6667, 0.1133], ["Ga", 0.3333, 0.1667, 0.1133], ["Ga", 0.5, 0.5, 0.1133], ["Ga", 0.6667, 0.8333, 0.1133], ["Ga", 0.5, 0.0, 0.1133], ["Ga", 0.6667, 0.3333, 0.1133], ["Ga", 0.8333, 0.6667, 0.1133], ["Ga", 0.8333, 0.1667, 0.1133], ["N", 0.1667, 0.6667, 0.1272], ["N", 0.3333, 1.0, 0.1272], ["N", 0.1667, 0.1667, 0.1272], ["N", 0.3333, 0.5, 0.1272], ["N", 0.5, 0.8333, 0.1272], ["N", 0.5, 0.3333, 0.1272], ["N", 0.6667, 0.6667, 0.1272], ["N", 0.8333, 1.0, 0.1272], ["N", 0.6667, 0.1667, 0.1272], ["N", 0.8333, 0.5, 0.1272], ["N", 0.0, 0.8333, 0.1272], ["N", 1.0, 0.3333, 0.1272], ["Ga", 0.1667, 0.6667, 0.1699], ["Ga", 0.3333, 1.0, 0.1699], ["Ga", 0.1667, 0.1667, 0.1699], ["Ga", 0.3333, 0.5, 0.1699], ["Ga", 0.5, 0.8333, 0.1699], ["Ga", 0.5, 0.3333, 0.1699], ["Ga", 0.6667, 0.6667, 0.1699], ["Ga", 0.8333, 1.0, 0.1699], ["Ga", 0.6667, 0.1667, 0.1699], ["Ga", 0.8333, 0.5, 0.1699], ["Ga", 0.0, 0.8333, 0.1699], ["Ga", 1.0, 0.3333, 0.1699], ["N", 0.0, 0.5, 0.1839], ["N", 0.1667, 0.8333, 0.1839], ["N", 0.0, 0.0, 0.1839], ["N", 0.1667, 0.3333, 0.1839], ["N", 0.3333, 0.6667, 0.1839], ["N", 0.3333, 0.1667, 0.1839], ["N", 0.5, 0.5, 0.1839], ["N", 0.6667, 0.8333, 0.1839], ["N", 0.5, 0.0, 0.1839], ["N", 0.6667, 0.3333, 0.1839], ["N", 0.8333, 0.6667, 0.1839], ["N", 0.8333, 0.1667, 0.1839], ["Ga", 0.0, 0.5, 0.2265], ["Ga", 0.1667, 0.8333, 0.2265], ["Ga", 0.0, 0.0, 0.2265], ["Ga", 0.1667, 0.3333, 0.2265], ["Ga", 0.3333, 0.6667, 0.2265], ["Ga", 0.3333, 0.1667, 0.2265], ["Ga", 0.5, 0.5, 0.2265], ["Ga", 0.6667, 0.8333, 0.2265], ["Ga", 0.5, 0.0, 0.2265], ["Ga", 0.6667, 0.3333, 0.2265], ["Ga", 0.8333, 0.6667, 0.2265], ["Ga", 0.8333, 0.1667, 0.2265], ["N", 0.1667, 0.6667, 0.2405], ["N", 0.3333, 1.0, 0.2405], ["N", 0.1667, 0.1667, 0.2405], ["N", 0.3333, 0.5, 0.2405], ["N", 0.5, 0.8333, 0.2405], ["N", 0.5, 0.3333, 0.2405], ["N", 0.6667, 0.6667, 0.2405], ["N", 0.8333, 1.0, 0.2405], ["N", 0.6667, 0.1667, 0.2405], ["N", 0.8333, 0.5, 0.2405], ["N", 0.0, 0.8333, 0.2405], ["N", 1.0, 0.3333, 0.2405], ["H", 0.3333, 1.0, 0.2628], ["H", 0.1667, 0.1667, 0.2628], ["H", 0.3333, 0.5, 0.2628], ["H", 0.5, 0.8333, 0.2628], ["H", 0.6667, 0.6667, 0.2628], ["H", 0.6667, 0.1667, 0.2628], ["H", 0.8333, 0.5, 0.2628], ["H", 0.0, 0.8333, 0.2628], ["H", 1.0, 0.3333, 0.2628], ["O", 0.0149, 0.332, 0.7621], ["Y", 0.3651, 0.5439, 0.9268], ["O", 0.3123, 0.1038, 0.9018], ["O", 0.7979, 0.6634, 0.7753], ["O", 0.6804, 0.105, 0.7881], ["Y", 0.8019, 0.0232, 0.8167], ["O", 0.3553, 0.4112, 0.7766], ["O", 0.4646, 0.9927, 0.9632], ["O", 0.3545, 0.6857, 0.652], ["Y", 0.6513, 0.1783, 0.7421], ["O", 0.6958, 0.6611, 0.9022], ["O", 0.0013, 0.4959, 0.6504], ["Y", 0.7196, 0.7668, 0.7424], ["O", 0.0892, 0.7883, 0.7593], ["Y", 0.0624, 0.4177, 0.8055], ["O", 0.2429, 0.602, 0.7804], ["O", 0.3903, 0.9216, 0.8439], ["Be", 0.4685, 0.1482, 0.9039], ["Y", 0.212, 0.9474, 0.8603], ["O", 0.0834, 0.2738, 0.7097], ["Y", 0.478, 0.61, 0.6842], ["O", 0.5367, 0.5008, 0.6536], ["Y", 0.9179, 0.5665, 0.7512], ["O", 0.1553, 0.3532, 0.6532], ["Y", 0.0199, 0.8782, 0.6796], ["O", 0.8264, 0.2462, 0.9069], ["O", 0.8285, 0.1557, 0.6518], ["Y", 0.1952, 0.6348, 0.8715], ["O", 0.4039, 0.7314, 0.8989], ["Y", 0.7681, 0.9767, 0.6807], ["O", 0.9031, 0.8898, 0.8339], ["O", 0.7665, 0.1133, 0.8577], ["Y", 0.7051, 0.4673, 0.806], ["O", 0.3802, 0.9095, 0.7748], ["Y", 0.5128, 0.3912, 0.7412], ["O", 0.5321, 0.7155, 0.7663], ["O", 0.2691, 0.2068, 0.8467], ["Y", 0.8048, 0.8499, 0.9334], ["O", 0.1168, 0.0774, 0.7631], ["O", 0.1574, 0.471, 0.902], ["O", 0.1697, 0.8317, 0.655], ["Y", 0.7175, 0.4862, 0.6777], ["O", 0.6677, 0.3119, 0.9591], ["Be", 0.9595, 0.5755, 0.8367], ["O", 0.0397, 0.2151, 0.8198], ["Y", 0.7354, 0.7084, 0.8552], ["O", 0.9827, 0.4475, 0.8512], ["Y", 0.4404, 0.6104, 0.8066], ["Y", 0.9783, 0.875, 0.7906], ["Y", 0.244, 0.2032, 0.7991], ["O", 0.2195, 0.0441, 0.7022], ["O", 0.4987, 0.4894, 0.9574], ["O", 0.667, 0.8745, 0.9614], ["Y", 0.1449, 0.31, 0.8644], ["O", 0.501, 0.9732, 0.6507], ["O", 0.8082, 0.675, 0.9594], ["Be", 0.845, 0.1176, 0.8913], ["O", 0.5074, 0.0326, 0.9052], ["O", 0.2055, 0.9768, 0.8098], ["Y", 0.2691, 0.0052, 0.7459], ["O", 0.8542, 0.6874, 0.6552], ["O", 0.0205, 0.0002, 0.9563], ["O", 0.6109, 0.8076, 0.8365], ["O", 0.286, 0.6299, 0.7123], ["O", 0.3253, 0.6713, 0.959], ["Y", 0.4666, 0.3481, 0.8648], ["Y", 0.2255, 0.4488, 0.7416], ["O", 0.5898, 0.2724, 0.8348], ["Y", 0.9513, 0.3218, 0.6806], ["O", 0.8365, 0.9471, 0.7746], ["O", 0.9523, 0.5435, 0.8001], ["O", 0.7351, 0.9711, 0.9056], ["Y", 0.5576, 0.9114, 0.8721], ["O", 0.2569, 0.5167, 0.838], ["Y", 0.1764, 0.1695, 0.9257], ["O", 0.6235, 0.8136, 0.6502], ["Be", 0.4911, 0.8314, 0.6504], ["O", 0.0114, 0.1539, 0.8973], ["Y", 0.1976, 0.7631, 0.7981], ["O", 0.3351, 0.1749, 0.6505], ["O", 0.8121, 0.5495, 0.8482], ["Y", 0.4879, 0.0778, 0.807], ["O", 0.8902, 0.9246, 0.7121], ["Y", 0.2209, 0.2362, 0.6802], ["O", 0.1819, 0.7998, 0.8965], ["O", 0.0049, 0.5292, 0.9606], ["Y", 0.1609, 0.6538, 0.676], ["Y", 0.6722, 0.0881, 0.9401], ["O", 0.454, 0.0027, 0.7205], ["O", 0.574, 0.2864, 0.7094], ["Y", 0.3315, 0.8395, 0.9299], ["Y", 0.4326, 0.8048, 0.7401], ["O", 0.4262, 0.192, 0.7722], ["O", 0.9492, 0.526, 0.7057], ["O", 0.8681, 0.1832, 0.9634], ["O", 0.559, 0.5224, 0.8311], ["Y", 0.0035, 0.3678, 0.9364], ["O", 0.3665, 0.4103, 0.711], ["O", 0.5888, 0.3084, 0.8979], ["O", 0.658, 0.5814, 0.7145], ["O", 0.7107, 0.3875, 0.7616], ["Y", 0.4578, 0.1143, 0.6773], ["Y", 0.7648, 0.3128, 0.8672], ["O", 0.1843, 0.3392, 0.9564], ["O", 0.096, 0.7228, 0.8412], ["O", 0.5925, 0.8127, 0.709], ["O", 0.9954, 0.0213, 0.6542], ["Y", 0.9541, 0.1216, 0.7432], ["Y", 0.6695, 0.4841, 0.9344], ["O", 0.6504, 0.2989, 0.6524], ["O", 0.7924, 0.1439, 0.7143], ["O", 0.3305, 0.3681, 0.8977]]}, "structure_after_r2scan": {"lattice_angstrom": [[9.567, 5.524, 0.0], [-9.567, 5.524, 0.0], [0.0, 0.0, 45.856]], "sites_fractional": [["Ga", 0.9971, 0.4967, 0.6105], ["Ga", 0.1685, 0.8352, 0.6134], ["Ga", 0.0004, 0.0046, 0.6131], ["Ga", 0.1637, 0.3354, 0.6132], ["Ga", 0.3311, 0.6614, 0.6102], ["Ga", 0.3336, 0.1696, 0.6109], ["Ga", 0.506, 0.4972, 0.6135], ["Ga", 0.6651, 0.8282, 0.6099], ["Ga", 0.5013, 0.0007, 0.61], ["Ga", 0.664, 0.3269, 0.6126], ["Ga", 0.8374, 0.6702, 0.6141], ["Ga", 0.8319, 0.1645, 0.6116], ["N", 0.1664, 0.6671, 0.5982], ["N", 0.3331, 0.9999, 0.5981], ["N", 0.1651, 0.1692, 0.5982], ["N", 0.3367, 0.4976, 0.5988], ["N", 0.4979, 0.8306, 0.5968], ["N", 0.5019, 0.3329, 0.5973], ["N", 0.6699, 0.6649, 0.5981], ["N", 0.8318, 0.9971, 0.598], ["N", 0.6673, 0.1647, 0.597], ["N", 0.8305, 0.4998, 0.5988], ["N", 0.0029, 0.8372, 0.5992], ["N", 0.9979, 0.331, 0.5972], ["Ga", 0.1666, 0.6673, 0.5554], ["Ga", 0.3328, 0.9998, 0.5554], ["Ga", 0.1661, 0.1671, 0.5557], ["Ga", 0.334, 0.4989, 0.5558], ["Ga", 0.4998, 0.8331, 0.5547], ["Ga", 0.5007, 0.3338, 0.5554], ["Ga", 0.6673, 0.6657, 0.5556], ["Ga", 0.8337, 0.9999, 0.5554], ["Ga", 0.6672, 0.1671, 0.555], ["Ga", 0.8322, 0.5001, 0.556], ["Ga", 0.0002, 0.8339, 0.5562], ["Ga", 0.0, 0.3328, 0.5552], ["N", 0.0, 0.5, 0.5413], ["N", 0.1667, 0.8333, 0.5413], ["N", 0.0, 0.0, 0.5413], ["N", 0.1667, 0.3333, 0.5413], ["N", 0.3333, 0.6667, 0.5413], ["N", 0.3333, 0.1667, 0.5413], ["N", 0.5, 0.5, 0.5413], ["N", 0.6667, 0.8333, 0.5413], ["N", 0.5, 0.0, 0.5413], ["N", 0.6667, 0.3333, 0.5413], ["N", 0.8333, 0.6667, 0.5413], ["N", 0.8333, 0.1667, 0.5413], ["Ga", 0.0, 0.5, 0.4986], ["Ga", 0.1667, 0.8333, 0.4986], ["Ga", 0.0, 0.0, 0.4986], ["Ga", 0.1667, 0.3333, 0.4986], ["Ga", 0.3333, 0.6667, 0.4986], ["Ga", 0.3333, 0.1667, 0.4986], ["Ga", 0.5, 0.5, 0.4986], ["Ga", 0.6667, 0.8333, 0.4986], ["Ga", 0.5, 0.0, 0.4986], ["Ga", 0.6667, 0.3333, 0.4986], ["Ga", 0.8333, 0.6667, 0.4986], ["Ga", 0.8333, 0.1667, 0.4986], ["N", 0.1667, 0.6667, 0.4846], ["N", 0.3333, 1.0, 0.4846], ["N", 0.1667, 0.1667, 0.4846], ["N", 0.3333, 0.5, 0.4846], ["N", 0.5, 0.8333, 0.4846], ["N", 0.5, 0.3333, 0.4846], ["N", 0.6667, 0.6667, 0.4846], ["N", 0.8333, 1.0, 0.4846], ["N", 0.6667, 0.1667, 0.4846], ["N", 0.8333, 0.5, 0.4846], ["N", 0.0, 0.8333, 0.4846], ["N", 1.0, 0.3333, 0.4846], ["Ga", 0.1667, 0.6667, 0.4419], ["Ga", 0.3333, 1.0, 0.4419], ["Ga", 0.1667, 0.1667, 0.4419], ["Ga", 0.3333, 0.5, 0.4419], ["Ga", 0.5, 0.8333, 0.4419], ["Ga", 0.5, 0.3333, 0.4419], ["Ga", 0.6667, 0.6667, 0.4419], ["Ga", 0.8333, 1.0, 0.4419], ["Ga", 0.6667, 0.1667, 0.4419], ["Ga", 0.8333, 0.5, 0.4419], ["Ga", 0.0, 0.8333, 0.4419], ["Ga", 1.0, 0.3333, 0.4419], ["N", 0.0, 0.5, 0.428], ["N", 0.1667, 0.8333, 0.428], ["N", 0.0, 0.0, 0.428], ["N", 0.1667, 0.3333, 0.428], ["N", 0.3333, 0.6667, 0.428], ["N", 0.3333, 0.1667, 0.428], ["N", 0.5, 0.5, 0.428], ["N", 0.6667, 0.8333, 0.428], ["N", 0.5, 0.0, 0.428], ["N", 0.6667, 0.3333, 0.428], ["N", 0.8333, 0.6667, 0.428], ["N", 0.8333, 0.1667, 0.428], ["Ga", 0.0, 0.5, 0.3853], ["Ga", 0.1667, 0.8333, 0.3853], ["Ga", 0.0, 0.0, 0.3853], ["Ga", 0.1667, 0.3333, 0.3853], ["Ga", 0.3333, 0.6667, 0.3853], ["Ga", 0.3333, 0.1667, 0.3853], ["Ga", 0.5, 0.5, 0.3853], ["Ga", 0.6667, 0.8333, 0.3853], ["Ga", 0.5, 0.0, 0.3853], ["Ga", 0.6667, 0.3333, 0.3853], ["Ga", 0.8333, 0.6667, 0.3853], ["Ga", 0.8333, 0.1667, 0.3853], ["N", 0.1667, 0.6667, 0.3714], ["N", 0.3333, 1.0, 0.3714], ["N", 0.1667, 0.1667, 0.3714], ["N", 0.3333, 0.5, 0.3714], ["N", 0.5, 0.8333, 0.3714], ["N", 0.5, 0.3333, 0.3714], ["N", 0.6667, 0.6667, 0.3714], ["N", 0.8333, 1.0, 0.3714], ["N", 0.6667, 0.1667, 0.3714], ["N", 0.8333, 0.5, 0.3714], ["N", 0.0, 0.8333, 0.3714], ["N", 1.0, 0.3333, 0.3714], ["H", 0.3333, 1.0, 0.3491], ["H", 0.1667, 0.1667, 0.3491], ["H", 0.3333, 0.5, 0.3491], ["H", 0.5, 0.8333, 0.3491], ["H", 0.6667, 0.6667, 0.3491], ["H", 0.6667, 0.1667, 0.3491], ["H", 0.8333, 0.5, 0.3491], ["H", 0.0, 0.8333, 0.3491], ["H", 1.0, 0.3333, 0.3491], ["Ga", 0.9975, 0.5044, 0.9986], ["Ga", 0.1629, 0.8316, 0.0079], ["Ga", 0.0003, 0.0006, 0.9962], ["Ga", 0.1698, 0.3385, 0.9969], ["Ga", 0.334, 0.6692, 0.998], ["Ga", 0.3355, 0.1707, 0.0075], ["Ga", 0.5006, 0.5028, 0.9973], ["Ga", 0.6651, 0.8376, 0.9997], ["Ga", 0.4967, 0.9973, 0.0012], ["Ga", 0.6702, 0.3286, 0.998], ["Ga", 0.8283, 0.6647, 0.9982], ["Ga", 0.8409, 0.1686, 0.0019], ["N", 0.1678, 0.6679, 0.0144], ["N", 0.3304, 0.001, 0.0155], ["N", 0.1657, 0.1683, 0.0125], ["N", 0.3346, 0.5017, 0.0126], ["N", 0.4969, 0.8321, 0.0147], ["N", 0.504, 0.3363, 0.0133], ["N", 0.6638, 0.6682, 0.0133], ["N", 0.8388, 0.9993, 0.0143], ["N", 0.6672, 0.1633, 0.0143], ["N", 0.8301, 0.5004, 0.0137], ["N", 0.9967, 0.8337, 0.0132], ["N", 0.0071, 0.3407, 0.0139], ["Ga", 0.167, 0.6641, 0.0571], ["Ga", 0.3346, 0.0001, 0.0586], ["Ga", 0.1635, 0.1671, 0.0564], ["Ga", 0.3337, 0.5002, 0.0553], ["Ga", 0.4997, 0.8322, 0.0565], ["Ga", 0.5037, 0.3371, 0.0567], ["Ga", 0.6659, 0.6669, 0.0557], ["Ga", 0.8336, 0.9993, 0.0563], ["Ga", 0.6674, 0.167, 0.0564], ["Ga", 0.8331, 0.5003, 0.0558], ["Ga", 0.9964, 0.8332, 0.0567], ["Ga", 0.0017, 0.335, 0.0561], ["N", 0.0, 0.5, 0.0706], ["N", 0.1667, 0.8333, 0.0706], ["N", 0.0, 0.0, 0.0706], ["N", 0.1667, 0.3333, 0.0706], ["N", 0.3333, 0.6667, 0.0706], ["N", 0.3333, 0.1667, 0.0706], ["N", 0.5, 0.5, 0.0706], ["N", 0.6667, 0.8333, 0.0706], ["N", 0.5, 0.0, 0.0706], ["N", 0.6667, 0.3333, 0.0706], ["N", 0.8333, 0.6667, 0.0706], ["N", 0.8333, 0.1667, 0.0706], ["Ga", 0.0, 0.5, 0.1133], ["Ga", 0.1667, 0.8333, 0.1133], ["Ga", 0.0, 0.0, 0.1133], ["Ga", 0.1667, 0.3333, 0.1133], ["Ga", 0.3333, 0.6667, 0.1133], ["Ga", 0.3333, 0.1667, 0.1133], ["Ga", 0.5, 0.5, 0.1133], ["Ga", 0.6667, 0.8333, 0.1133], ["Ga", 0.5, 0.0, 0.1133], ["Ga", 0.6667, 0.3333, 0.1133], ["Ga", 0.8333, 0.6667, 0.1133], ["Ga", 0.8333, 0.1667, 0.1133], ["N", 0.1667, 0.6667, 0.1272], ["N", 0.3333, 1.0, 0.1272], ["N", 0.1667, 0.1667, 0.1272], ["N", 0.3333, 0.5, 0.1272], ["N", 0.5, 0.8333, 0.1272], ["N", 0.5, 0.3333, 0.1272], ["N", 0.6667, 0.6667, 0.1272], ["N", 0.8333, 1.0, 0.1272], ["N", 0.6667, 0.1667, 0.1272], ["N", 0.8333, 0.5, 0.1272], ["N", 0.0, 0.8333, 0.1272], ["N", 1.0, 0.3333, 0.1272], ["Ga", 0.1667, 0.6667, 0.1699], ["Ga", 0.3333, 1.0, 0.1699], ["Ga", 0.1667, 0.1667, 0.1699], ["Ga", 0.3333, 0.5, 0.1699], ["Ga", 0.5, 0.8333, 0.1699], ["Ga", 0.5, 0.3333, 0.1699], ["Ga", 0.6667, 0.6667, 0.1699], ["Ga", 0.8333, 1.0, 0.1699], ["Ga", 0.6667, 0.1667, 0.1699], ["Ga", 0.8333, 0.5, 0.1699], ["Ga", 0.0, 0.8333, 0.1699], ["Ga", 1.0, 0.3333, 0.1699], ["N", 0.0, 0.5, 0.1839], ["N", 0.1667, 0.8333, 0.1839], ["N", 0.0, 0.0, 0.1839], ["N", 0.1667, 0.3333, 0.1839], ["N", 0.3333, 0.6667, 0.1839], ["N", 0.3333, 0.1667, 0.1839], ["N", 0.5, 0.5, 0.1839], ["N", 0.6667, 0.8333, 0.1839], ["N", 0.5, 0.0, 0.1839], ["N", 0.6667, 0.3333, 0.1839], ["N", 0.8333, 0.6667, 0.1839], ["N", 0.8333, 0.1667, 0.1839], ["Ga", 0.0, 0.5, 0.2265], ["Ga", 0.1667, 0.8333, 0.2265], ["Ga", 0.0, 0.0, 0.2265], ["Ga", 0.1667, 0.3333, 0.2265], ["Ga", 0.3333, 0.6667, 0.2265], ["Ga", 0.3333, 0.1667, 0.2265], ["Ga", 0.5, 0.5, 0.2265], ["Ga", 0.6667, 0.8333, 0.2265], ["Ga", 0.5, 0.0, 0.2265], ["Ga", 0.6667, 0.3333, 0.2265], ["Ga", 0.8333, 0.6667, 0.2265], ["Ga", 0.8333, 0.1667, 0.2265], ["N", 0.1667, 0.6667, 0.2405], ["N", 0.3333, 1.0, 0.2405], ["N", 0.1667, 0.1667, 0.2405], ["N", 0.3333, 0.5, 0.2405], ["N", 0.5, 0.8333, 0.2405], ["N", 0.5, 0.3333, 0.2405], ["N", 0.6667, 0.6667, 0.2405], ["N", 0.8333, 1.0, 0.2405], ["N", 0.6667, 0.1667, 0.2405], ["N", 0.8333, 0.5, 0.2405], ["N", 0.0, 0.8333, 0.2405], ["N", 1.0, 0.3333, 0.2405], ["H", 0.3333, 1.0, 0.2628], ["H", 0.1667, 0.1667, 0.2628], ["H", 0.3333, 0.5, 0.2628], ["H", 0.5, 0.8333, 0.2628], ["H", 0.6667, 0.6667, 0.2628], ["H", 0.6667, 0.1667, 0.2628], ["H", 0.8333, 0.5, 0.2628], ["H", 0.0, 0.8333, 0.2628], ["H", 1.0, 0.3333, 0.2628], ["O", 0.0112, 0.3331, 0.7615], ["Y", 0.3592, 0.5398, 0.9266], ["O", 0.3098, 0.0992, 0.9023], ["O", 0.796, 0.6608, 0.7744], ["O", 0.6776, 0.1013, 0.7874], ["Y", 0.7994, 0.0186, 0.8167], ["O", 0.3496, 0.4055, 0.7766], ["O", 0.4618, 0.9908, 0.9626], ["O", 0.3529, 0.6853, 0.6518], ["Y", 0.6469, 0.1766, 0.7419], ["O", 0.696, 0.6586, 0.9018], ["O", 0.0038, 0.4941, 0.6502], ["Y", 0.7163, 0.7645, 0.742], ["O", 0.0873, 0.7855, 0.7587], ["Y", 0.0585, 0.4137, 0.8053], ["O", 0.2389, 0.5981, 0.7801], ["O", 0.3877, 0.9183, 0.8434], ["Be", 0.4669, 0.1457, 0.9041], ["Y", 0.2094, 0.9434, 0.8597], ["O", 0.0801, 0.2696, 0.7096], ["Y", 0.4758, 0.6063, 0.6845], ["O", 0.5351, 0.5005, 0.6533], ["Y", 0.9164, 0.5632, 0.7511], ["O", 0.1537, 0.3476, 0.653], ["Y", 0.0154, 0.8734, 0.6799], ["O", 0.823, 0.239, 0.9065], ["O", 0.8295, 0.1545, 0.6515], ["Y", 0.1883, 0.6288, 0.8715], ["O", 0.3967, 0.7265, 0.8982], ["Y", 0.7656, 0.9756, 0.6809], ["O", 0.8995, 0.8846, 0.8332], ["O", 0.7627, 0.1087, 0.8574], ["Y", 0.703, 0.4647, 0.8056], ["O", 0.3774, 0.9066, 0.7745], ["Y", 0.5099, 0.3901, 0.7413], ["O", 0.5232, 0.7022, 0.7648], ["O", 0.2661, 0.202, 0.8468], ["Y", 0.8064, 0.8468, 0.9328], ["O", 0.1134, 0.0749, 0.7629], ["O", 0.1519, 0.4637, 0.9015], ["O", 0.1668, 0.8303, 0.6545], ["Y", 0.7157, 0.485, 0.678], ["O", 0.6646, 0.3114, 0.9587], ["Be", 0.9555, 0.5713, 0.8363], ["O", 0.0374, 0.211, 0.8191], ["Y", 0.7323, 0.7046, 0.8548], ["O", 0.977, 0.4428, 0.8508], ["Y", 0.4359, 0.606, 0.8063], ["Y", 0.9752, 0.8717, 0.7899], ["Y", 0.2404, 0.1991, 0.7991], ["O", 0.2175, 0.0393, 0.7018], ["O", 0.4964, 0.4888, 0.9571], ["O", 0.6675, 0.8717, 0.9608], ["Y", 0.142, 0.3056, 0.8641], ["O", 0.4995, 0.9721, 0.6505], ["O", 0.8083, 0.673, 0.9589], ["Be", 0.8407, 0.1115, 0.8907], ["O", 0.5056, 0.0293, 0.9043], ["O", 0.2034, 0.9735, 0.8092], ["Y", 0.2662, 0.0026, 0.746], ["O", 0.8522, 0.6847, 0.6546], ["O", 0.0208, 0.9981, 0.9561], ["O", 0.6077, 0.8039, 0.8356], ["O", 0.2824, 0.6261, 0.7119], ["O", 0.3227, 0.671, 0.9584], ["Y", 0.4647, 0.3456, 0.8645], ["Y", 0.2237, 0.4463, 0.7417], ["O", 0.5875, 0.2696, 0.8343], ["Y", 0.9505, 0.3197, 0.6804], ["O", 0.8319, 0.9427, 0.7743], ["O", 0.9487, 0.54, 0.7999], ["O", 0.7312, 0.9639, 0.9047], ["Y", 0.5533, 0.9052, 0.8715], ["O", 0.2518, 0.5116, 0.8376], ["Y", 0.1754, 0.1671, 0.9253], ["O", 0.6226, 0.8138, 0.65], ["Be", 0.49, 0.8304, 0.6509], ["O", 0.0077, 0.1463, 0.8968], ["Y", 0.1952, 0.7598, 0.7978], ["O", 0.3346, 0.1746, 0.6503], ["O", 0.809, 0.5479, 0.8476], ["Y", 0.4857, 0.0748, 0.8068], ["O", 0.8874, 0.9238, 0.7119], ["Y", 0.2179, 0.2311, 0.6806], ["O", 0.1752, 0.7953, 0.8962], ["O", 0.0006, 0.5228, 0.9599], ["Y", 0.1586, 0.654, 0.6761], ["Y", 0.6691, 0.0785, 0.9396], ["O", 0.4512, 0.0001, 0.7202], ["O", 0.5699, 0.2849, 0.7093], ["Y", 0.3272, 0.838, 0.9291], ["Y", 0.429, 0.8014, 0.7398], ["O", 0.4245, 0.1891, 0.7718], ["O", 0.9458, 0.5327, 0.7048], ["O", 0.864, 0.1775, 0.9631], ["O", 0.5558, 0.5189, 0.8304], ["Y", 0.9992, 0.3605, 0.9362], ["O", 0.3633, 0.4066, 0.7109], ["O", 0.5856, 0.305, 0.8976], ["O", 0.6516, 0.5797, 0.7138], ["O", 0.7079, 0.3861, 0.761], ["Y", 0.4549, 0.1123, 0.6774], ["Y", 0.7603, 0.3072, 0.8671], ["O", 0.1825, 0.3371, 0.9561], ["O", 0.093, 0.7188, 0.8408], ["O", 0.5895, 0.8124, 0.7087], ["O", 0.9946, 0.0167, 0.6539], ["Y", 0.9498, 0.121, 0.7436], ["Y", 0.6668, 0.4821, 0.9341], ["O", 0.6507, 0.2989, 0.6522], ["O", 0.7896, 0.1437, 0.7139], ["O", 0.3273, 0.3647, 0.8973]]}, "definitions": "The barrier for holes is the channel's valence edge less the insulator's, and that for electrons is the insulator's conduction edge less the channel's. By our own rule, the glass's valence edge passes over one filled level for every 20 anions, which in oxides usually puts it 0.2 to 0.7 eV under the highest, and with nitrogen can put it further. Its conduction edge passes over up to as many empty levels that are spread over fewer than ten atoms.", "run_times": ["r²SCAN and HSE06 on the channel's crystal (4 atoms): 11 s on 16 vCPUs (Intel Xeon).", "melt, quench and vibrations of the glass with PET-MAD, 6 runs (98 atoms): 965 to 1,027 s each on 4 vCPUs (Intel Xeon).", "r²SCAN relaxation of the glass in the DFT code, 6 runs (98 atoms): 163 to 1,321 s each on 16 vCPUs (AMD EPYC, Intel Xeon).", "levels of the glass in the DFT code, once with HSE06 and twice with dielectric-dependent PBE0, 6 runs (98 atoms): 182 to 1,162 s each on 16 vCPUs (AMD EPYC, Intel Xeon).", "melt and quench of the insulator on the channel with PET-MAD, 10 runs (280 atoms): 864 to 1,283 s each on 16 vCPUs (AMD EPYC, Intel Xeon).", "r²SCAN relaxation of the stack in the DFT code, 10 runs (370 atoms): 314 to 1,028 s each on 16 vCPUs (AMD EPYC, Intel Xeon)."]}